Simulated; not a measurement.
{"formula": "CaMoO4", "space_group": "I4_1/a", "property": "an insulator's quasiparticle gap, as photoemission measures it", "method": {"name": "G₀W₀, starting from the crystal as relaxed in r²SCAN", "program": "dft", "settings": {"start": "r²SCAN"}, "as_run": ["G₀W₀ from r²SCAN, by the DFT code, on the structure that r²SCAN relaxed in the DFT code, with the screening's full dependence on frequency and without spin–orbit coupling or phonons."], "by_quantity": ["band gap, least direct gap: G₀W₀ from r²SCAN"], "in_general": "One step of many-body perturbation theory corrects a starting functional's band edges for screened exchange and correlation. Excitons, phonons and spin–orbit coupling, which usually lower absorption edges, are left out. Started from r²SCAN it averaged 0.1 eV above 24 simple solids' measured gaps, and started from HSE06 0.3, scattering by 0.2. From r²SCAN, shallow filled d levels left gaps too narrow, by 1.4 eV in CuCl and 0.5 in ZnO, probably partly because our basis is incomplete. The DFT code calculates the quasiparticle levels. Our own scripts extrapolate them in plane waves and k-points, interpolate the corrections onto the crystal's denser bands, and for heavy atoms may estimate spin–orbit coupling from its effect in r²SCAN."}, "notes": ["G₀W₀ from r²SCAN, by the DFT code, on the structure that r²SCAN relaxed in the DFT code, with the screening's full dependence on frequency and without spin–orbit coupling or phonons."], "caution": "Some of these results are doubtful; see the notes after them.", "structure": {"origin_choice": 2, "cell": {"a": 5.226, "c": 11.383}, "sites": [["Ca", "4a", 0, 0.25, 0.125], ["Mo", "4b", 0, 0.25, 0.625], ["O", "16f", 0.1506, 0.0075, 0.7097]], "relaxed_in": "r²SCAN", "starting_structure": "a measured one from the Crystallography Open Database"}, "values": {"band_gap_by_G₀W₀_from_r²SCAN_in_eV": 5.71, "least_direct_gap_by_G₀W₀_from_r²SCAN_in_eV": 5.71, "excess_of_the_least_direct_gap_over_the_band_gap_by_G₀W₀_from_r²SCAN_in_eV": 0}, "notes_on_the_results": {"notes": ["Band gap by G₀W₀: 5.71 eV, direct, at Γ. Other k-points, in another valley or along a flat band, lie so near an edge in energy that whether the gap is direct is too close to tell. Taken at face value, the valence band is 0.06 eV lower at the zone-boundary point k = (0, 0, 1) than at Γ. Here k is in the reciprocal axes of the conventional cell.", "In r²SCAN, G₀W₀'s two edge states lie 3.80 eV apart. With bare exact exchange in place of r²SCAN's exchange and correlation they would lie 14.2 eV apart, so screening takes back 8.5 eV. The quasiparticles' weights Z are 0.76 at the top and 0.79 at the bottom.", "Convergence: 32 k-points, with the screening and the empty bands cut off at 100 eV, give an unconverged 5.59 eV. Extrapolating the mesh, from 16 and 32 points, changes that by −0.01 eV. Extrapolating the basis, by runs with harder PAW files and cutoffs of up to 260 eV on a coarser mesh, and by a remainder that is fitted to higher cutoffs in small cells, changes it by +0.13 eV. The numerical error is about ±0.06 eV, mostly from the basis.", "Spin–orbit coupling changes r²SCAN's gap by under 0.02 eV."], "on_the_method": {"caveats": ["The numerical error is about ±0.06 eV, mostly from the basis."], "uncertainty_of_the_calculation": {"band gap": "0.06 eV"}}}, "run_times": {"this_calculation": ["G₀W₀@r²SCAN quasiparticle energies with their ground state, 5 runs (12 atoms): from 36 s (2×2×2 k-mesh, 401 bands, 100 eV screening cutoff) to 3.5 min (2×2×2 k-mesh, 796 bands, 165 eV screening cutoff) on 4 vCPUs (Intel Xeon), summing to 10 min.", "G₀W₀@r²SCAN quasiparticle energies with their ground state (12 atoms, 2×2×2 k-mesh, 1,528 bands, 260 eV screening cutoff): 4.6 min on 16 vCPUs (Intel Xeon).", "r²SCAN single point with band energies (12 atoms, 75 k-points, bands at 4 k-points): 4 s on 4 vCPUs (Intel Xeon).", "r²SCAN+SOC single point with band energies (12 atoms, 75 k-points, with a search for the band edges over many further k-points): 70 s on 16 vCPUs (Intel Xeon).", "Together these used 2.2 vCPU-hours."]}}